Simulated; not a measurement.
{"formula": "NiO", "space_group": "Fm-3m", "property": "relaxed structure and ground state", "method": {"name": "MS2", "program": "VASP 6.6.1", "in_general": "The crystal is relaxed with density functional theory in VASP, a plane-wave PAW code, using MS2, a meta-GGA functional, with spin. DFT starts from a learned potential's guess (PET-MAD or PET-OMat) where that lies near the starting structure, and from the starting structure too where the guess goes far. A few collinear magnetic orders are tried wherever a moment survives, and the relaxation keeps the starting symmetry unless such an order lowers it. All this is at 0 K, for perfectly ordered crystals, without zero-point energy, spin–orbit coupling, a Hubbard U or long-range dispersion forces. VASP gives the energies, forces and stresses, and our own optimiser moves the atoms and the cell, with the stress corrected for the finite cutoff. In our tests, runs on one structure settled in states up to 0.17 eV per atom apart, and volumes were up to 8% too small."}, "structure": {"cell": {"a": 4.162}, "sites": [["Ni", "4a", 0, 0, 0], ["O", "4b", 0.5, 0.5, 0.5]], "relaxed_in": "MS2", "starting_structure": "a measured one from the Crystallography Open Database", "before_relaxation": {"space_group": "Fm-3m", "cell": {"a": 4.177}, "sites": [["Ni", "4a", 0, 0, 0], ["O", "4b", 0.5, 0.5, 0.5]]}}, "values": {"volume_Å3_per_atom": 9.01, "density_g_per_cm3": 6.88, "formation_energy_eV_per_atom": -1.109, "band_gap_eV": 2.37, "least_direct_gap_eV": 2.81, "magnetic_order": "antiferromagnetic", "net_spin_moment_μB_per_formula_unit": 0.0, "largest_atomic_spin_moment_μB": 1.57}, "measured": ["Measured at an unlisted temperature: a = 4.177 Å (Malingowski et al., Inorganic Chemistry, 2012; COD 4329325). The relaxed volume is 1.1% smaller."], "notes_on_the_results": {"notes": ["Relaxed NiO: space group Fm-3m, 2 atoms in the primitive cell, 9.01 Å³ per atom, 6.88 g/cm³", "Neighbours: Ni has 6 O at 2.08 Å [NiO₆ octahedron]. O has 6 Ni at 2.08 Å. The shortest Ni–Ni distance is 2.94 Å.", "Formation energy: −1.109 eV per atom, from ferromagnetic fcc Ni (space group Fm-3m) and O₂ molecules.", "Magnetism: antiferromagnetic, with no net moment. Spins are opposed in half of the Ni–Ni pairs at 2.94 Å and in all at 4.16 Å. The spins form alternating (111) layers, 2.4 Å apart. The pairs that O bridges at over 140° are Ni–O–Ni at 4.16 Å (180°), all opposed. The moments within atomic spheres, whose radii are about 0.4 of each atom's shortest bond and so grow with it, are Ni ±1.57 μB.", "This is the lowest state found from seven collinear starts. On the structure relaxed from parallel spins, rougher runs with fewer k-points give the states these energies in meV per Ni, by the share of Ni–Ni pairs that are opposed: this order (half at 2.96 Å and all at 4.18 Å), −165; 1/4 at 2.96 Å and half at 4.18 Å, −93; 1/3 at 2.96 Å and 1/3 at 4.18 Å, −57; 2/3 at 2.96 Å and 1/3 at 4.18 Å, −50; parallel, 0. With each relaxed and with the full k-points, this state lies 168 meV per Ni below parallel spins. The list leaves out further states, from +18.7 up.", "This order strains the crystal by up to 0.3%, which is averaged out in the structure above.", "Band gap (MS2): 2.37 eV, indirect. The least direct gap is 2.81 eV. That is in the zone of the magnetic cell, which is twice as large as the crystal's primitive cell and folds its bands."]}, "run_times": {"this_calculation": ["VASP, MS2 single point, 12 runs: from 29 s (2 atoms, 432 k-points, light settings) to 4.3 min (8 atoms, 128 k-points, spin-polarised, light settings) on 4 vCPUs, summing to 25 min.", "The learned potential PET-OMat, finite-difference Hessian to precondition DFT's relaxation, 2 runs: 10 s (4 atoms) and 14 s (2 atoms) on 4 vCPUs (AMD EPYC).", "VASP, MS2 relaxation, 2 runs (spin-polarised, 3 steps): 3.3 min (2 atoms, 8×8×8 k-mesh) and 4.0 min (4 atoms, 108 k-points) on 4 vCPUs.", "VASP, MS2 single point with band energies (4 atoms, 500 k-points, bands at 252 k-points, spin-polarised): 10 min on 4 vCPUs (Intel Xeon).", "Together these used 2.9 vCPU-hours."]}}